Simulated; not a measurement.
{"formula": "PtTe2", "space_group": "P6_3mc", "property": "band gap", "method": {"name": "HSE06, without phonons or spin–orbit coupling, but for the values that name the coupling", "program": "dft", "known_error": "In our tests HSE06 closed several narrow gaps, of up to 0.3 eV, and an optical one of 0.75 eV. A zero can also be false where the real crystal has a lower symmetry."}, "notes": ["The calculation keeps the crystal's symmetry, so it could miss a gap that needs orbitals or charges to order, or atoms to pair."], "values": {"band_gap_eV": 0.0, "band_gap_with_spin_orbit_eV": 0.0}, "measured": ["Measured on PtTe2 (1T monolayer, P-3m1): band gap 0.51 eV (monolayer, film, scanning tunneling spectroscopy).", "Measured on PtTe2 (layered 1T, P-3m1): band gap 0.5 eV (monolayer, scanning tunneling spectroscopy)."], "structure": {"cell": {"a": 3.996, "c": 11.446}, "sites": [["Pt", "2b", "1/3", "2/3", 0], ["Te", "2a", 0, 0, 0.1216], ["Te", "2b", "1/3", "2/3", 0.3792]], "relaxed_in": "r²SCAN+rVV10", "starting_structure": "a calculated one from the Open Quantum Materials Database"}, "ground_state": {"method": "r²SCAN+rVV10", "program": "dft", "energy_above_hull_meV_per_atom": 13, "band_gap_eV": 0.0, "band_gap_with_spin_orbit_eV": 0.0, "magnetic_order": "none"}, "notes_on_the_results": {"notes": ["When HSE06 is made self-consistent with spin–orbit coupling, there is still no gap.", "The remaining notes are on the crystal's structure and ground state.", "The crystal lies 13 meV per atom above another structure of this formula, a measured one (COD 1537197) in space group P-3m1."]}, "run_times": {"this_property": ["HSE06 single point with band energies (6 atoms, 147 k-points, bands at 4 k-points): 50 s on 16 vCPUs (AMD EPYC).", "HSE06 single point (6 atoms, 147 k-points): 26 s on 16 vCPUs (AMD EPYC).", "r²SCAN+SOC single point with band energies (6 atoms, 243 k-points, with a search for the band edges over many further k-points): 13 s on 16 vCPUs (AMD EPYC).", "HSE06+SOC single point with band energies (6 atoms, 147 k-points, bands at 2 k-points): 3.4 min on 32 vCPUs (AMD EPYC).", "r²SCAN single point, 2 runs (6 atoms): 9 s (72 k-points) and 19 s (735 k-points) on 4 vCPUs (AMD EPYC).", "r²SCAN single point with band energies (6 atoms, 400 k-points, bands at 152 k-points): 31 s on 4 vCPUs (AMD EPYC).", "Together these used 2.2 vCPU-hours."]}}